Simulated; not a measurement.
{"formula": "C26H18N8O6", "space_group": "P-1", "property": "orbital make-up of the electronic states", "method": {"name": "r²SCAN+rVV10, with Löwdin's projections of the states", "program": "our DFT code", "known_error": "In our tests on 61 crystals, our DFT code and VASP agreed within 0.05 eV on a centre and 1 point on a share nine times in ten, but another choice of orbitals often changes a share by 10 to 60% of itself, and typically moves a centre by 0.1 eV, or by 0.3 for an early metal's d and 0.7 for a metal's p."}, "notes": ["Our DFT code projects the states on free atoms' orbitals, made orthogonal by Löwdin's method, and our own script averages over energy, so counts and shares are approximate.", "A shell's centre is the mean energy of the middle 80% of its filled states, over all its element's atoms, and its marks are the means around their 10% and 90% points. Its count includes its share of the bonds, so a formally empty shell has one too.", "Energies are from the valence-band top, and states are counted down to −12 eV. A shell may have gaps between its marks, so its centre is a mean and needn't be a level. Weight in a distant band can pull a mark far out, and the centre too.", "The shares of the highest filled and the lowest empty state are means over any states that are degenerate with them. Those within 0.3 eV can differ, since a flatter band nearby can outweigh that state.", "The rest of the states lies in shells that aren't named, such as most elements' outer s, or in no orbital, as between the atoms."], "caution": "Some of these results are doubtful; see the notes after them.", "structure": {"cell": {"a": 6.777, "b": 8.982, "c": 9.957, "alpha": 77.45, "beta": 81.47, "gamma": 68.58}, "sites": [["C", "2i", 0.0396, 0.2197, 0.1909], ["C", "2i", -0.0037, 0.7137, 0.9459], ["C", "2i", 0.0638, 0.2588, 0.8066], ["C", "2i", 0.0998, 0.1907, 0.953], ["C", "2i", 0.1723, 0.0585, 0.2217], ["C", "2i", 0.1777, 0.1488, 0.6997], ["C", "2i", 0.2295, 0.029, -0.0059], ["C", "2i", 0.3108, 0.9806, 0.7507], ["C", "2i", 0.3313, 0.9211, 0.8925], ["C", "2i", 0.416, 0.8744, 0.6585], ["C", "2i", 0.4368, 0.4678, 0.5582], ["C", "2i", 0.4637, 0.3333, 0.1475], ["C", "2i", 0.4649, 0.2839, 0.2903], ["H", "2i", 0.034, 0.7105, 0.7276], ["H", "2i", 0.0989, 0.5891, 0.9759], ["H", "2i", 0.206, 0.0005, 0.3276], ["H", "2i", 0.1336, 0.4794, 0.6253], ["H", "2i", 0.1571, 0.6201, 0.4824], ["H", "2i", 0.3795, 0.4592, 0.1051], ["H", "2i", 0.4025, 0.9176, 0.5487], ["H", "2i", 0.3734, 0.3694, 0.3569], ["H", "2i", 0.5272, 0.2192, 0.8186], ["O", "2i", 0.0543, 0.6031, 0.2316], ["O", "2i", 0.1485, 0.2009, 0.5778], ["O", "2i", 0.4192, 0.305, 0.7593], ["N", "2i", 0.2233, 0.5416, 0.5666], ["N", "2i", 0.2649, 0.9653, 0.1267], ["N", "2i", 0.4393, 0.766, 0.9423], ["N", "2i", 0.4521, 0.6525, 0.3543]], "relaxed_in": "r²SCAN+rVV10", "starting_structure": "a measured one from the Crystallography Open Database"}, "values": {"filled_shells": {"C 2p": {"electrons_per_atom": 2.5, "centre_eV": -5.86, "lower_mark_eV": -10.1, "upper_mark_eV": -2.1}, "H 1s": {"electrons_per_atom": 0.6, "centre_eV": -6.77, "lower_mark_eV": -10.2, "upper_mark_eV": -4.1}, "O 2p": {"electrons_per_atom": 4.5, "centre_eV": -4.52, "lower_mark_eV": -8.1, "upper_mark_eV": -1.1}, "N 2p": {"electrons_per_atom": 3.6, "centre_eV": -4.57, "lower_mark_eV": -9.3, "upper_mark_eV": -0.9}}, "shares_within_0.3_eV_of_the_valence_band_top_percent": {"N 2p": 60, "O 2p": 26, "C 2p": 11, "the rest": 3}, "shares_within_0.3_eV_of_the_conduction_band_bottom_percent": {"C 2p": 61, "O 2p": 33, "N 2p": 3, "the rest": 3}, "shares_of_the_highest_filled_state_percent": {"N 2p": 54, "O 2p": 33, "C 2p": 11, "the rest": 3}, "shares_of_the_lowest_empty_state_percent": {"C 2p": 60, "O 2p": 34, "N 2p": 2, "the rest": 3}}, "ground_state": {"method": "r²SCAN+rVV10", "program": "our DFT code", "energy_above_hull_meV_per_atom": 308, "magnetic_order": "none"}, "notes_on_the_results": {"notes": ["What a shell has below the lowest energy that is counted, as in the 2s bands of N, O and F, is left out, so its count can be short. That limit may run through a band here, so the marks and centres of C 2p and H 1s may depend on it.", "The remaining notes are on the crystal's structure and ground state.", "Its volume ends 6% smaller than in the measured structure from which it began. The calculation leaves out thermal and zero-point expansion.", "In our tests on crystals of molecules, so narrow a gap in r²SCAN+rVV10 was typically 25 to 40% narrower than HSE06's, which may itself be too narrow."]}, "run_times": {"this_property": ["Our DFT code, r²SCAN+rVV10 single point with density of states (58 atoms, 60 k-points, 378-point k-mesh for the density of states): 3.6 min on 16 vCPUs (Intel Xeon)."]}}